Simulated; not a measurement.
{"formula": "Sc8Ni2Zn", "space_group": "C2/m", "property": "relaxed structure and formation energy", "method": {"name": "r²SCAN", "program": "dft", "known_error": "On alloys and other crystals with few anions or none in our tests, it missed measured formation enthalpies by 0.05 eV per atom and volumes by 1.5% on average. Its competing phases and elements may have used any of our builds. Put on one zero, their energies agreed within 0.13 meV per atom in nine of ten, but about one magnetic run in fifty ended in another state."}, "notes": ["A learned potential took the relaxation's first steps, and DFT finished it. No distortion of lower symmetry was looked for, except any that an order of spins or orbitals brings, so the crystal may be unstable against one.", "The hull is built from a list of measured and predicted phases of these elements, in the same method. Most of those were relaxed by a learned potential and then loosely by DFT, which in a few left the potential's cell as it was.", "In our tests the cohesive energies of 22 transition metals missed by 0.4 eV per atom on average, and a compound carries its elements' errors in proportion.", "The states at the Fermi level are averaged over about 0.1 eV.", "A label such as Sc1 counts that element's sites, in the structure's order.", "The formation energy is relative to hcp Sc (ferromagnetic in r²SCAN, unlike the real metal; the moments lower that metal by about 40 meV per Sc atom), ferromagnetic fcc Ni and hcp Zn.", "Our list of phases has no other structure of this formula, so none was compared.", "r²SCAN can give a metal moments that are too large, or that the real one lacks, and can choose the wrong order."], "structure": {"cell": {"a": 16.4, "b": 3.313, "c": 8.579, "beta": 100.75}, "sites": [["Sc", "4i", 0.159, 0, 0.5078], ["Sc", "4i", 0.1769, 0, 0.8879], ["Sc", "4i", 0.3652, 0, 0.8217], ["Sc", "4i", 0.4729, 0, 0.3092], ["Ni", "4i", 0.258, 0, 0.2769], ["Zn", "2a", 0, 0, 0]], "relaxed_in": "r²SCAN", "before_relaxation": {"source": "a calculated one from the Alexandria database", "space_group": "C2/m", "cell": {"a": 16.568, "b": 3.342, "c": 8.487, "beta": 101.92}, "sites": [["Sc", "4i", 0.1528, 0, 0.501], ["Sc", "4i", 0.1801, 0, 0.8823], ["Sc", "4i", 0.366, 0, 0.8263], ["Sc", "4i", 0.4744, 0, 0.3039], ["Ni", "4i", 0.2561, 0, 0.2853], ["Zn", "2a", 0, 0, 0]]}}, "values": {"formation_energy_eV_per_atom": -0.188, "energy_above_hull_meV_per_atom": 87, "cohesive_energy_eV_per_atom": 4.1, "band_gap_eV": 0.0, "states_at_fermi_level_per_eV_per_atom": 0.84, "unenhanced_sommerfeld_coefficient_mJ_per_K2_per_mol_of_atoms": 1.97, "density_g_per_cm3": 3.93, "volume_Å3_per_atom": 20.82, "magnetic_order": "antiferromagnetic", "kind_of_order_is_decided_in_this_method": true, "net_moment_μB_per_formula_unit": 0.0, "dimensions_of_bonding": 3, "is_polar": false, "nearest_neighbours_Å": {"Sc–Ni": 2.54, "Sc–Zn": 2.95, "Sc–Sc": 3.07}, "neighbours": {"Sc1": "3 Ni (2 at 2.66 and 1 at 2.79 Å) and 11 Sc at 3.22 to 3.61 Å", "Sc2": "2 Ni at 2.54 Å (81° apart), 10 Sc at 3.17 to 3.31 Å and 1 Zn at 3.22 Å", "Sc3": "2 Ni at 2.63 Å (78° apart), 2 Zn at 2.95 Å and 8 Sc at 3.07 to 3.31 Å [distorted cuboctahedron]", "Sc4": "10 Sc at 3.07 to 3.61 Å, 2 Zn at 3.23 Å and 1 Ni at 3.48 Å", "Ni": "7 Sc at 2.54 to 2.79 Å", "Zn": "10 Sc (4 at 2.95, 2 at 3.22 and 4 at 3.23 Å) and 2 Zn at 3.31 Å [cuboctahedron]"}, "shortest_distances_of_other_pairs_Å": {"Ni–Ni": 3.31}, "lowest_mixture_of_other_formulas": [{"formula": "Sc3Ni", "space_group": "Pnma", "share_of_atoms": 0.485, "formation_energy_eV_per_atom": -0.257, "structure_is_by_analogy": true}, {"formula": "Sc10NiZn3", "space_group": "P6_3/mmc", "share_of_atoms": 0.424, "formation_energy_eV_per_atom": -0.282, "structure_is_by_analogy": true}, {"formula": "Sc2Ni", "space_group": "Pnma", "share_of_atoms": 0.091, "formation_energy_eV_per_atom": -0.337, "structure_is_by_analogy": true}], "energy_above_that_mixture_meV_per_atom": 87}, "run_times": {"relaxation_and_ground_state": ["The learned potential PET-OMat, first guess at the structure, which DFT may not use (11 atoms): 9 s on 4 vCPUs (Intel Xeon).", "r²SCAN single point, 2 runs (11 atoms): 19 s (192 k-points, light settings) and 28 s (60 k-points, spin-polarised) on 4 vCPUs (AMD EPYC).", "r²SCAN single point, 29 runs (spin-polarised): from 15 s (11 atoms, 192 k-points, light settings) to 2.3 min (22 atoms, 96 k-points, light settings) on 16 vCPUs, summing to 26 min.", "r²SCAN relaxation (11 atoms, 192 k-points, spin-polarised, 7 steps): 64 s on 16 vCPUs (AMD EPYC).", "r²SCAN single point with band energies (22 atoms, 240 k-points, bands at 157 k-points, spin-polarised): 2.1 min on 16 vCPUs (AMD EPYC).", "Together these used 7.9 vCPU-hours."]}}